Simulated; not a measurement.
{"formula": "Fe13Si2", "space_group": "P-1", "property": "magnetic ground state among collinear orders", "method": {"name": "r²SCAN", "program": "dft", "known_error": "On metals of V to Ni other than oxides and halides in our tests, it told rightly whether a magnet has a net moment or is an antiferromagnet in 82 of 96, made strong magnets' net moments 14% too large on average, and gave moments to 13 of 22 that have no magnetic order. Its competing phases and elements may have used any of our builds. Put on one zero, their energies agreed within 0.13 meV per atom in nine of ten, but about one magnetic run in fifty ended in another state."}, "notes": ["The moments are spins alone, and a site's is that within a sphere whose radius is about 0.4 of its atom's shortest bond.", "A label such as Fe1 counts that element's sites, in the structure's order.", "Moments that are too large can reverse the polarisation's sign, as they do in iron.", "r²SCAN puts the magnetic metals Cr, Fe and Co too low in energy beside many of their compounds, so one that has been made can seem unstable, most of all where that element is among its competing phases.", "In our tests r²SCAN made most magnetic metals' net moments too large, a few by over half. A weak moment can be several times too large, and even a large one may not be real."], "caution": "Some of these results are doubtful; see the notes after them.", "structure": {"cell": {"a": 4.688, "b": 6.233, "c": 6.955, "alpha": 111.25, "beta": 104.33, "gamma": 102.17}, "sites": [["Fe", "1a", 0, 0, 0], ["Fe", "2i", 0.0657, 0.4617, 0.333], ["Fe", "2i", 0.1209, 0.9352, 0.6661], ["Fe", "2i", 0.2023, 0.3986, 0.0021], ["Fe", "2i", 0.2675, 0.8597, 0.3366], ["Fe", "2i", 0.335, 0.3404, 0.6668], ["Fe", "2i", 0.4011, 0.8033, 0.0059], ["Si", "2i", 0.4708, 0.2501, 0.3273]], "relaxed_in": "r²SCAN", "starting_structure": "a calculated one from the Alexandria database"}, "values": {"magnetic_order": "ferromagnetic", "kind_of_order_is_decided_in_this_method": true, "net_moment_μB_per_formula_unit": 32.6, "magnetisation_T": 2.2, "site_moments_μB": {"Fe1": 2.58, "Fe2": 2.59, "Fe3": 2.65, "Fe4": 2.75, "Fe5": 2.61, "Fe6": 2.65, "Fe7": 2.65, "Si": -0.13}, "spin_polarisation_at_fermi_level_percent": -21, "list_of_orders": [{"order": "parallel spins", "energy_meV_per_magnetic_atom": 0}, {"order": "spins opposed in none of the Fe3–Fe5 pairs at 2.44 Å, all of the Fe1–Fe3 pairs at 2.44 Å, none of the Fe4–Fe6 pairs at 2.45 Å and none of the Fe2–Fe3 pairs at 2.45 Å", "energy_meV_per_magnetic_atom": 83}, {"order": "spins opposed in none of the Fe3–Fe5 pairs at 2.44 Å, none of the Fe1–Fe3 pairs at 2.44 Å, none of the Fe4–Fe6 pairs at 2.45 Å and all of the Fe2–Fe3 pairs at 2.45 Å", "energy_meV_per_magnetic_atom": 143}, {"order": "spins opposed in all of the Fe3–Fe5 pairs at 2.44 Å, all of the Fe1–Fe3 pairs at 2.44 Å, none of the Fe4–Fe6 pairs at 2.45 Å and all of the Fe2–Fe3 pairs at 2.45 Å", "energy_meV_per_magnetic_atom": 183}]}, "ground_state": {"method": "r²SCAN", "program": "dft", "energy_above_hull_meV_per_atom": 9}, "notes_on_the_results": {"notes": ["By their coarse meshes of k-points, the list's energies can be several meV off.", "The polarisation is averaged over about 0.1 eV, and is negative since it favours the minority spin.", "The crystal lies 9 meV per atom above another structure of this formula, one built by analogy with a form of Fe₁₃Co₂, in space group C2/m.", "This is the lowest state found from 47 collinear starts. The list's distances and energies, per Fe, are from rougher runs with fewer k-points, on the structure relaxed from parallel spins. With the two compared states relaxed and with the full k-points, the best other state lies 77 meV per Fe higher. The list leaves out further states, from +144 up."]}}